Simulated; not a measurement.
{"formula": "Ag2WTe4O12", "space_group": "C2/c", "property": "spin–orbit splittings at the band edges", "method": {"name": "r²SCAN with spin–orbit coupling", "program": "dft", "known_error": "In our tests on 11 semiconductors with no atom heavier than tellurium, r²SCAN's split-off energies were typically 5% under the measured ones (in Carrier and Wei, arXiv:cond-mat/0403409), while its gaps are usually too narrow, and its spin splittings have had only one test against measurement (Sakano et al., arXiv:1205.3005)."}, "notes": ["The bands, and so the gap, were made self-consistent with spin–orbit coupling, with no atom moved.", "The crystal has an inversion, which with time reversal keeps every level twofold, so no band's spins are split.", "Coordinates of k are in the reciprocal axes of the conventional cell.", "The remaining notes are on the crystal's structure and ground state.", "r²SCAN puts Cu's and Ag's filled d levels too high, so such a compound's gap is typically 0.8 to 1.5 eV too narrow, and can close.", "With spin–orbit coupling a gap in r²SCAN is usually too narrow, so it needn't be nearer the real one than the gap without."], "caution": "The crystal's structure or ground state is in some doubt; see the notes after the results.", "values": {"r²SCAN_gap_without_the_coupling_eV": 2.87, "r²SCAN_gap_with_the_coupling_eV": 2.73, "valence_top_at": "near k = (0.25, 0, 0.33)", "conduction_bottom_at": "Γ", "valence_spin_splitting_meV": 0, "valence_spin_splitting_coefficient_α_eV_Å": 0, "conduction_spin_splitting_meV": 0, "conduction_spin_splitting_coefficient_α_eV_Å": 0}, "structure": {"cell": {"a": 17.688, "b": 5.711, "c": 11.513, "beta": 104.84}, "sites": [["Ag", "8f", 0.2146, 0.2268, 0.2681], ["W", "4e", 0, 0.338, 0.25], ["Te", "8f", 0.0919, 0.2131, 0.5962], ["Te", "8f", 0.1554, 0.3257, 0.9329], ["O", "8f", 0.0114, 0.3768, 0.6354], ["O", "8f", 0.0219, 0.1417, 0.1447], ["O", "8f", 0.108, 0.4, 0.3346], ["O", "8f", 0.1557, 0.1551, 0.7513], ["O", "8f", 0.1559, 0.4882, 0.5822], ["O", "8f", 0.2457, 0.0685, 0.0727]], "relaxed_in": "r²SCAN", "starting_structure": "a guess, made by putting other elements into another crystal's structure, and relaxing or resizing it with learned potentials"}, "ground_state": {"method": "r²SCAN", "program": "dft", "energy_above_hull_meV_per_atom": 0, "magnetic_order": "none"}, "notes_on_the_results": {"notes": ["Without the coupling, neither edge is a threefold level that lies clear of the other bands, so no split-off energy is given.", "The remaining notes are on the crystal's structure and ground state.", "The ground state's band edges weren't searched for again with spin–orbit coupling, so its gap with that may be too wide."]}, "run_times": {"this_property": ["r²SCAN+SOC single point with band energies (38 atoms, 25 k-points, with a search for the band edges over many further k-points): 40 s on 16 vCPUs (Intel Xeon)."]}}